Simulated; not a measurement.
{"step": "SiH3CH3* → SiH2CH3* + H*", "covered_by": "Si*, 18 in the cell, or 14.5 a nm²", "face": "tetragonal WSi₂(112)", "about": "Part of a network of reactions for the thermal atomic layer deposition of WSi2 on itself. The slab was cut from the crystal at rev-vdW-DF2's lattice (a = 3.226, c = 7.858 Å), and is 8.4 Å thick, with its lowest 57% of atoms held and Si outermost. In rev-vdW-DF2 it had the lowest surface energy of 19 endings of 9 low-index faces that aren't polar, each in its smallest cell, at chemical potentials midway between those of the film's equilibria with its two neighbouring solids. In rev-vdW-DF2's tests of this slab with Cl, CO and an adatom, a finer k-mesh than the energies' moved an energy of adsorption by up to 0.005 eV (0.3%), a wider cell (where the site was the same) by 0.04 eV (2.4%), and more held layers by 0.09 eV (5.5%), where the percentages are of those energies' mean size. Its outer atoms shift off their symmetric places, in patterns that lie within 0.02 eV a cell of one another. The film is taken to be this form of the crystal, though it may grow in another, or be amorphous.", "method": "Plane-wave PAW DFT in our DFT code. rev-vdW-DF2 made the structures and vibrations, from starts that learned potentials proposed, and r²SCAN+rVV10, optB88-vdW and RPBE are single points on those structures. optB88-vdW is close kin to rev-vdW-DF2, so their agreement shows little. RPBE has no dispersion, so it binds large fragments too weakly, to the slab and to each other. A star marks what is adsorbed. Energies are electronic, with no zero-point energy unless they say so. PET-MAD ran with D3 dispersion. The slab is W24Si60, with its lowest 48 atoms held, in a cell of 1.24 nm² by 27.5 Å, with a dipole correction. Its k-mesh is 2×2 shifted for structures and 3×3 for energies, which are extrapolated from a Gaussian smearing of 0.2 eV. Each energy had a search for lower electronic states. rev-vdW-DF2's also tested for a magnet, and the other methods have spin only where it found one. In a bond or a structure the slab's atoms are marked (s) and the layer's (l), and z is from the slab's highest atom under the layer alone. Atoms count as bonded within 1.22 times the sum of their covalent radii plus 0.1 Å, and hollows of different stacking aren't told apart. Wavenumbers are with the slab held still, so by the reduced mass the stretch of a bond to one of its atoms is too low, by up to about half where that atom is much the lighter. The layer is held still too, so the stretch of a heavy atom's bond to one of its light atoms can be several times too low. The layer serves as the surface. Its atoms stay near their places in the lowest arrangement found in which all touch the slab, and none of the slab's moves by over about 1.8 Å. Each energy is taken against that layer alone. Whatever the equation names is added to the whole layer. Whether such a layer would form, or last at a process's temperature, isn't tested here. Each reactant and product is at its lowest found, in a cell of its own with the whole layer. But SiH3CH3* was sought by landing the free molecule, so a lower form may lie behind a barrier. A path may pass through such a form, and the values still count from the given one.", "the_layer_alone_in_rev-vdW-DF2": {"copies_by_their_bonds": {"Si to 1 Si": 7, "Si to 2 Si and 1 W": 6, "Si to 2 Si": 2, "Si to 1 Si and 1 W": 1, "Si to 3 Si and 1 W": 1, "Si to 3 Si": 1}, "contacts_of_bonding_length_between_copies": {"Si–Si": 27}, "it_rebuilds_the_face": "It moves atoms of the slab by up to about 1.4 Å."}, "search": "The learned potential PET-MAD began 18 scans and 40 guesses with the bonds half made, and refined the lowest. DFT tried 2 of its lowest paths, and a lower one may exist. Moves between sites are taken to be faster than the step.", "known_errors": ["Against 15 barriers of small molecules on Ru, Rh, Ir and NiAl, derived from measurements (three are those of functionals that match molecular beams, one of them RPBE), the mean absolute error was 0.41 eV (46% of the mean size) in rev-vdW-DF2, 0.50 (55%) in r²SCAN+rVV10, 0.35 (39%) in optB88-vdW and 0.16 (18%) in RPBE. On average rev-vdW-DF2 put the 7 from the gas 0.56 eV (77%) too low, the 5 splittings on the surface 0.29 eV (31%) too low and the 3 recombinations 0.28 eV (22%) too high. In rev-vdW-DF2, 29 differences between them of over 0.2 eV (0.87 on average) were 58% off, and 86% had the right sign. So rev-vdW-DF2 missed our pass mark (0.2 eV and 25%, with differences under 50% off and 85% right in sign). RPBE met it. Trends between faces are barely tested. No measured case had a halogen, a precursor or a large ligand, or was on Mo or a silicide.", "That check is of clean faces. Among spectators only two values were checked, water's binding among O on Ru and CO's barrier to burning among O on Rh (with 0.44 of a layer, against the measured 0.5), and the mean absolute error was 0.18 eV (20% of the mean size) in rev-vdW-DF2, 0.33 (37%) in r²SCAN+rVV10, 0.18 (21%) in optB88-vdW and 0.27 (30%) in RPBE. These are too few for a pass.", "A lower arrangement may exist. A fragment that is no step's reactant has seldom had such a start.", "Of 161 random states and tops on covered faces, a search twice as long from another seed found one lower by over 0.1 eV for 29 (18%), by 1.12 eV at most, and only a higher one for 25. It found one for 1 of the 2 that had none.", "In 14 random cases with no spin in the narrower cells, VASP's r²SCAN+rVV10 gave the saddles' heights over their two ends within 0.008 eV of this program's on average (1.0% of their mean size), and 0.04 eV at worst."], "outcome": "The top is a saddle that was converged on DFT's forces, with a negative curvature along its mode. DFT relaxations from its two sides gave the structures before and after it. Those could stop at 0.05 eV/Å, so either may be a shelf and no true minimum.", "top_above_the_reactants_eV": {"covered": {"rev-vdW-DF2": 0.4, "r²SCAN+rVV10": 0.42, "optB88-vdW": 0.4, "RPBE": 0.51, "range": "0.11 eV, 25% of their mean size (0.02 eV without RPBE)"}, "clean": {"rev-vdW-DF2": 0.33, "r²SCAN+rVV10": 0.34, "optB88-vdW": 0.42, "RPBE": 0.47}}, "top_above_the_free_molecule_eV": {"clean": {"rev-vdW-DF2": 0.01, "r²SCAN+rVV10": 0.02, "optB88-vdW": 0.04, "RPBE": 0.62}}, "rates": {"about": "By transition-state theory, at kT/h over the highest in free energy of the top and the two sides, with no tunnelling, diffusion or count of equivalent paths. Where two fragments meet, a constant is per site, and is to be multiplied by both coverages. The adsorbate's atoms vibrate harmonically on a rigid slab, with imaginary modes and those under 50 cm⁻¹ raised to that, which understates the entropy of what is loosely bound. They leave out the layer's own vibrations and the entropy of its arrangements.", "°C": [200, 300, 400], "forward": {"rev-vdW-DF2_zero_point_change_to_the_top_eV": -0.05, "rev-vdW-DF2_prefactor_over_the_top_at_300_°C_per_s": "1.8e+11", "log10_rate_constant_per_s": {"rev-vdW-DF2": [7.6, 8.2, 8.6], "r²SCAN+rVV10": [7.3, 8.0, 8.5], "optB88-vdW": [7.5, 8.1, 8.6], "RPBE": [6.3, 7.2, 7.8], "range": [1.3, 1.0, 0.8], "range_without_RPBE": [0.3, 0.2, 0.1]}}, "from_the_gas": {"about": "Of an ideal gas that is trapped at every collision, and then either leaves or takes this step, on 15 sites a nm².", "collisions_per_site_and_s_at_10_Pa": [12000.0, 11000.0, 10000.0], "log10_chance_per_collision": {"rev-vdW-DF2": [-1.7, -1.9, -2.0], "r²SCAN+rVV10": [-1.7, -1.9, -2.0], "optB88-vdW": [-1.0, -1.3, -1.5], "RPBE": [-8.5, -7.5, -6.8], "range": [7.5, 6.2, 5.3], "range_without_RPBE": [0.7, 0.6, 0.5]}}}, "in_rev-vdW-DF2": {"apart": {"SiH3CH3*": "no bond to the slab", "SiH2CH3*": "Si to 1 Si", "H*": "H to 1 Si"}, "along_the_path": {"before": {"eV_against_the_top_on_the_structures_mesh": -0.41, "parting_Si5–H6_Å": 1.5, "bonded": "no bond to the slab"}, "top": {"eV_against_the_top_on_the_structures_mesh": 0.0, "parting_Si5–H6_Å": 1.7, "bonded": "Si to 1 Si; H to 1 Si"}, "after": {"eV_against_the_top_on_the_structures_mesh": -0.59, "parting_Si5–H6_Å": 2.47, "bonded": "Si to 1 Si; H to 1 Si"}}, "at_the_top": {"bonds_to_the_slab_Å": {"Si5–Si(l)": [2.75], "H6–Si(l)": [1.65]}, "own_bonds_Å": {"C1–H2": 1.1, "C1–H3": 1.1, "C1–H4": 1.1, "C1–Si5": 1.88, "Si5–H6": 1.7, "Si5–H7": 1.5, "Si5–H8": 1.5}, "bader_charge_e": -0.22, "bader_charges_e": {"C1": -0.72, "H2": 0.02, "H3": 0.03, "H4": 0.02, "Si5": 2.37, "H6": -0.65, "H7": -0.65, "H8": -0.64}, "work_function_eV": {"the_layer_alone": 4.77, "with_it": 4.61}, "wavenumbers_cm-1": "188i 47 73 127 155 185 417 455 540 610 674 750 822 863 963 1230 1394 1399 1481 2082 2091 2935 3009 3023", "structure_Å": "C1 0.00 0.00 4.59; H2 -0.45 0.90 4.14; H3 -0.06 0.08 5.68; H4 1.06 -0.03 4.30; Si5 -0.86 -1.57 4.03; H6 0.12 -2.29 2.84; H7 -0.41 -2.70 4.91; H8 -2.35 -1.57 4.17; Si(l) -1.50 -0.62 1.53; Si(l) 1.01 -3.18 1.77"}}, "notes": ["SiH3CH3* is taken as it lands from the gas, with no full bond from its Si to the slab. A form with one may be much lower, and may be the one in which it lands on another face."], "doubts": ["Some of these results are doubtful; see the notes after them."], "notes_on_the_results": {"doubts": ["SiH3CH3* moves an atom of the slab or the layer by 1.22 Å, so it doesn't simply lie on the face as that was cut.", "In rev-vdW-DF2 1 of 6 starts of SiH3CH3* didn't stay as they were. The lowest of those moved an atom of the surface by 1.7 Å, 0.39 eV above the given state.", "H* moves an atom of the slab or the layer by 1.5 Å, so it doesn't simply lie on the face as that was cut.", "The top moves an atom of the slab or the layer by 1.04 Å, so it doesn't simply lie on the face as that was cut."]}, "run_times": ["a search for a fragment's layers with the learned potential PET-MAD (113 atoms): 3,032 s on 16 vCPUs (AMD EPYC).", "anneals by molecular dynamics, and relaxations with a learned potential, and not DFT (102 atoms): 103 s on one shared H100.", "relaxations with a learned potential, and not DFT (102 atoms): 2 s on one shared H100.", "rev-vdW-DF2 relaxation of a slab in our DFT code, 5 runs (102 atoms): 54 to 153 s each on 16 vCPUs (AMD EPYC, Intel Xeon).", "rev-vdW-DF2 single point on a slab in our DFT code, with a search for lower electronic states, 4 runs (102 to 110 atoms): 28 to 995 s each on 16 vCPUs (AMD EPYC, Intel Xeon).", "a search for a fragment's poses with the learned potential PET-MAD (110 atoms): 336 s on 16 vCPUs (Intel Xeon).", "a search for a step's saddles with the learned potential PET-MAD (110 atoms): 1,062 s on 16 vCPUs (AMD EPYC).", "rev-vdW-DF2 search for a saddle and its ends in our DFT code, with the learned potential PET-MAD choosing the steps (110 atoms): 679 s on 16 vCPUs (AMD EPYC).", "r²SCAN+rVV10 single point on a slab in our DFT code, with a search for lower electronic states, 2 runs (102 to 110 atoms): 154 to 244 s each on 16 vCPUs (AMD EPYC).", "optB88-vdW single point on a slab in our DFT code, with a search for lower electronic states, 2 runs (102 to 110 atoms): 45 to 76 s each on 16 vCPUs (AMD EPYC, Intel Xeon).", "RPBE single point on a slab in our DFT code, with a search for lower electronic states, 2 runs (102 to 110 atoms): 39 to 51 s each on 16 vCPUs (AMD EPYC).", "rev-vdW-DF2 force constants of an adsorbate by finite differences in our DFT code, 2 runs (110 atoms): 411 to 440 s each on 16 vCPUs (AMD EPYC)."]}